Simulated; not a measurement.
{"formula": "Mg3Pd4In", "space_group": "I4/mmm", "property": "surface energy and work function", "of": {"face": "(1 0 1)", "terminations": ["Pd, with Mg at 0.52 Å, Pd at 1.05 Å and In at 1.58 Å beneath it as cut", "Mg, with Pd at 0.54 Å, Mg at 1.06 Å, Pd at 1.58 Å and In at 2.12 Å beneath it as cut"]}, "method": {"name": "r²SCAN on a slab", "program": "dft", "known_error": "In our r²SCAN tests, work functions were 0.2 eV too low on average and up to 0.7 (37 faces of 16 crystals), and five elements' mean surface energies within 21% of measurement; compounds' are untested."}, "notes": ["The surface stress is rough: in our test on one face of a metal, it went from 0.8 to 1.9 N/m with the mesh and the thickness.", "The cut breaks 26.3 Mg–Pd (2.74 to 2.77 Å), 16.4 Pd–Pd (3.18 to 3.24 Å), 9.8 Mg–Mg (3.18 to 3.19 Å), 6.6 Mg–In (3.18 Å) and 6.6 Pd–In (2.77 Å) bonds per nm², for the two new faces together.", "The slab's two sides differ, so its energy and stress are their means, and any pair of numbers is in the order of the terminations.", "The slab is bare and stoichiometric. A learned potential (PET-OMat) chose its cut and starting positions, from which r²SCAN relaxed it, with its middle held. A reconstruction may have been missed, and no other thickness was tried."], "values": {"mean_surface_energy_J_per_m2": 1.31, "work_function_eV": [4.28, 3.65], "mean_tensile_surface_stress_averaged_over_directions_N_per_m": 1.2, "outer_atoms_move_out_from_slab_middle_A": [{"Pd": -0.31}, {"Mg": -0.17}]}, "structure": {"cell": {"a": 4.498, "c": 12.781}, "sites": [["Mg", "2a", 0, 0, 0], ["Mg", "4e", 0, 0, 0.2493], ["Pd", "8g", 0, 0.5, 0.1267], ["In", "2b", 0, 0, 0.5]], "relaxed_in": "r²SCAN", "starting_structure": "a calculated one from the Alexandria database", "slab": {"atoms": 24, "thickness_A": 12.7, "surface_cell": {"a": 4.5, "b": 7.14, "gamma": 108.4}}}, "ground_state": {"method": "r²SCAN", "program": "dft", "energy_above_hull_meV_per_atom": 4, "magnetic_order": "none"}, "notes_on_the_results": {"notes": ["Another cut of this face gives 1.31 J/m²."]}, "run_times": {"this_property": ["The learned potential PET-OMat, first guess at the structure, which DFT may not use (8 atoms): 9 s on 4 vCPUs (AMD EPYC).", "The learned potential PET-OMat, screening and relaxations of candidate slabs, 3 runs (at most 112 atoms): from 36 s (1 face) to 3.1 min (14 faces) on 16 vCPUs (AMD EPYC), summing to 4.7 min.", "r²SCAN relaxation in a fixed cell, 5 runs (cell with vacuum, 4 steps): from 20 s (16 atoms, 81 k-points) to 96 s (48 atoms, 30 k-points) on 16 vCPUs, summing to 3.5 min.", "r²SCAN single point, 7 runs: from 22 s (32 atoms, 81 k-points, cell with vacuum) to 1.8 min (8 atoms, 2,349 k-points) on 16 vCPUs, summing to 5.8 min.", "r²SCAN single point, 3 runs: from 59 s (16 atoms, 169 k-points, cell with vacuum) to 80 s (8 atoms, 1,859 k-points) on 4 vCPUs, summing to 3.5 min.", "Together these used 4.0 vCPU-hours.", "These runs were for 5 cuts of its faces together."]}}